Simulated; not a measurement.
{"formula": "Sr5Zn2Sn", "space_group": "I4/mcm", "property": "magnetic moments under pressure", "method": {"name": "r²SCAN, from cells of slightly less and more volume with the shape and atoms relaxed, at 0 K", "program": "dft", "known_error": "In our tests of r²SCAN on three strongly magnetic metals, the net moment's fall with pressure was within 12% of the measured one in two of them, but three times too small in YFe₂, and in 29 crystals whose d ln m/d ln V was 1 or more, another meta-GGA found no magnetic order in half, and typically differed by a factor of two in the rest."}, "notes": ["The values leave out spin–orbit coupling.", "The remaining notes are on the crystal's structure and ground state.", "r²SCAN can give a metal moments that are too large, or that the real one lacks, and can choose the wrong order."], "caution": "The crystal's structure or ground state is in some doubt; see the notes after the results.", "structure": {"cell": {"a": 8.418, "c": 16.311}, "sites": [["Sr", "4c", 0, 0, 0], ["Sr", "16l", 0.1777, 0.6777, 0.1445], ["Zn", "8h", 0.395, 0.895, 0], ["Sn", "4a", 0, 0, 0.25]], "relaxed_in": "r²SCAN", "starting_structure": "a calculated one from the Alexandria database"}, "values": {"log_moment_slope_with_log_volume": -1.95, "hydrostatic_bulk_modulus_GPa": 25.3}, "ground_state": {"method": "r²SCAN", "program": "dft", "energy_above_hull_meV_per_atom": 19, "magnetic_order": "ferromagnetic"}, "notes_on_the_results": {"notes": ["With 2% less and more volume (steps of 0.02 in ln V), and the shape and atoms relaxed, in the same magnetic order, the pressure changes by +0.53 and −0.48 GPa, which is a bulk modulus of 25.3 GPa. Each 1% of volume changes a by 0.30% and c by 0.39%.", "The integral of the spin density's size, which is 0.22 μB per atom, changes by +3.78% when squeezed and by −4.01% when stretched, so d ln m/d ln V is −1.95. The net moment changes by +0.024 and −0.029 μB per formula unit.", "The remaining notes are on the crystal's structure and ground state.", "In its magnetic order, a distortion shifts atoms by up to 0.01 Å, which is averaged out in the structure that is given."]}, "run_times": {"this_property": ["r²SCAN relaxation in a fixed cell, 8 runs (16 atoms, 147 k-points, spin-polarised): from 2.4 min (1 step) to 8.4 min (3 steps) on 16 vCPUs (Intel Xeon), summing to 32 min."]}}